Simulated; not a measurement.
{"material": "amorphous Si₆₀Al₄₀ oxide", "family": "silicate glasses and oxynitrides", "design": {"base": "Si", "second": "Al", "second_percent": 40, "third": null, "third_percent": 0, "fourth": null, "fourth_percent": 0, "nitrogen": 0}, "nominal_atomic_percent": {"Al": 14.29, "O": 64.29, "Si": 21.43}, "method": "One cell of this glass, which learned potentials quenched from the melt and DFT then relaxed. One cell's values scatter about the glass's. Springs kept the hot anions from pairing. So fast a quench leaves more disorder than a real glass has, and the composition may really crystallise or unmix. VASP then calculated the cells in r²SCAN+rVV10 at one k-point, without spin. A cell counts as relaxed if no force is over 0.15 eV/Å. A learned potential proposes how the ions follow a strain or a field, and directions in which it slides are pinned. That can leave one cell's modulus a fifth too high. The moduli are Voigt's averages, an upper bound. Neighbours are counted within 1.32 times the cation's usual distance to its three nearest anions, and their means are over the cations. The mean bond length averages each kind of bond's median. The formation energy is from the elements' crystals and molecules, whose runs had their own cutoff and k-meshes, with no correction. The electrons' responses are plain r²SCAN's. The spectrum is of independent electrons on a finer mesh, with the empty bands raised by HSE06's shift. Tauc's line is fitted where α is 30,000 to 200,000 per cm, and no gap is given where it ends well below the cells' lowest transitions. The index is at 633 nm, from ε∞ in a finite field, with that spectrum's dispersion.", "check_against_measurements": {"summary": "Against measurements on dense films and bulk glasses of oxides and oxynitrides, this method's mean error, and its root-mean-square error in a change, were: density 1% low and 5% (45 cases); Young's modulus 18% low and 21% (29 cases); index 1% high and 3% (34 cases); dielectric constant κ 3% low and 37% (76 cases); Tauc gap 13% low and 23% (31 cases, and 1 with no value). Over amorphous materials of all sorts, they were 1% high and 2% for 50 bond lengths, and 1% high and 13% for 53 coordination numbers. No formation energy or thermal conductivity was compared.", "properties": {"density": {"bar": "met", "least_change_taken_as_resolved": "12%"}, "Young's modulus": {"bar": "missed, with an error in a change of 21% (23% among films), against a bar of 11% and 64% for predicting no change", "least_change_taken_as_resolved": "26%"}, "refractive index": {"bar": "missed, with an error in a change of 4.1% among films, against a bar of 3.5% and 19% for predicting no change", "least_change_taken_as_resolved": "7%"}, "dielectric constant κ": {"bar": "missed, with an error in a change of 37% (45% among films), against a bar of 15% and 90% for predicting no change", "least_change_taken_as_resolved": "57%"}, "Tauc gap": {"bar": "missed, with an error in a change of 23%, against a bar of 9% and 39% for predicting no change", "least_change_taken_as_resolved": "26%"}, "mean bond length": {"bar": "missed, with an error in a change of 2.7% among films, against a bar of 2% and 22% for predicting no change", "least_change_taken_as_resolved": "4%"}, "mean coordination number": {"bar": "missed, with an error in a change of 13% (15% among films), against a bar of 10% and 69% for predicting no change", "least_change_taken_as_resolved": "17%"}}}, "atoms_in_the_cell": {"Al": 14, "O": 63, "Si": 21}, "density_g_per_cm3": 2.416, "youngs_modulus_gpa": 68.958, "mean_coordination": 4.057, "mean_bond_length_angstrom": 1.687, "formation_energy_ev_per_atom": -3.017, "bulk_modulus_gpa": 53.854, "shear_modulus_gpa": 26.799, "failures": [], "structure_from_the_learned_potential": {"cubic_cell_side_angstrom": 11.088, "positions_angstrom": {"Al": [[6.56, 0.803, 5.762], [10.303, 7.045, 9.921], [5.039, 3.542, 5.166], [4.221, 10.367, 0.962], [0.38, 2.976, 10.877], [3.328, 1.605, 6.994], [6.673, 4.206, 2.179], [7.767, 6.335, 9.223], [10.798, 0.858, 4.24], [6.053, 4.443, 10.529], [10.208, 5.509, 5.789], [5.09, 1.544, 3.016], [6.544, 1.473, 0.446], [1.958, 3.944, 6.692]], "O": [[6.371, 2.353, 2.02], [8.944, 7.646, 8.869], [10.133, 2.119, 7.505], [4.028, 6.655, 2.961], [7.824, 0.376, 0.282], [4.897, 8.926, 0.274], [1.797, 9.318, 6.2], [3.377, 2.794, 11.038], [10.774, 10.764, 5.466], [1.628, 2.234, 7.107], [9.736, 3.131, 10.795], [5.453, 6.706, 5.13], [3.531, 3.271, 6.059], [5.918, 2.635, 10.325], [5.261, 10.889, 2.47], [0.591, 4.768, 6.209], [0.959, 4.6, 10.52], [7.458, 4.589, 8.808], [6.997, 6.343, 7.257], [4.832, 4.69, 9.363], [3.563, 0.16, 6.067], [7.93, 1.802, 6.012], [4.886, 0.645, 11.063], [5.568, 8.606, 6.964], [0.763, 0.016, 7.857], [5.484, 1.873, 4.722], [4.305, 6.41, 7.434], [0.732, 8.91, 2.444], [6.208, 0.106, 7.315], [8.037, 9.241, 7.072], [5.313, 4.953, 1.166], [2.303, 10.566, 3.912], [6.165, 4.043, 6.362], [6.562, 10.51, 4.74], [2.859, 4.45, 2.017], [3.529, 1.992, 2.489], [5.935, 8.439, 3.167], [7.53, 8.795, 0.381], [1.157, 2.569, 1.279], [10.194, 2.355, 4.842], [0.771, 1.924, 9.581], [7.839, 10.218, 2.558], [5.129, 4.29, 3.529], [2.55, 10.484, 1.328], [3.96, 1.684, 8.618], [9.834, 9.752, 1.01], [7.697, 5.357, 2.973], [6.412, 9.41, 9.241], [0.301, 0.41, 2.719], [9.843, 4.931, 1.604], [9.426, 6.931, 6.383], [2.425, 4.768, 8.218], [11.068, 7.656, 0.207], [10.623, 8.962, 7.444], [2.856, 6.462, 9.796], [0.349, 6.468, 8.767], [6.373, 6.895, 10.12], [9.527, 7.427, 2.376], [7.51, 4.232, 0.504], [9.096, 5.796, 10.368], [10.07, 5.529, 4.114], [8.839, 4.222, 6.471], [3.874, 8.748, 4.747]], "Si": [[8.276, 10.096, 0.994], [6.221, 8.49, 10.567], [7.351, 4.668, 7.178], [6.572, 9.689, 7.661], [0.433, 10.04, 6.689], [0.459, 1.573, 8.094], [9.123, 4.467, 0.257], [9.306, 2.544, 6.18], [3.782, 5.651, 8.737], [9.239, 8.193, 7.319], [6.438, 9.966, 3.277], [9.25, 5.856, 2.814], [1.466, 10.375, 2.521], [4.787, 7.66, 3.991], [1.488, 5.597, 9.441], [5.583, 7.044, 6.696], [2.685, 2.901, 1.456], [4.388, 1.952, 10.117], [10.571, 8.382, 1.546], [2.938, 9.981, 5.263], [4.23, 5.158, 2.395]]}}, "structure_relaxed_by_dft": {"cubic_cell_side_angstrom": 11.072, "positions_angstrom": {"Al": [[6.55, 0.807, 5.761], [10.279, 7.036, 9.902], [5.029, 3.541, 5.149], [4.215, 10.35, 0.966], [0.383, 2.969, 10.869], [3.332, 1.604, 6.98], [6.659, 4.195, 2.167], [7.748, 6.333, 9.201], [10.785, 0.873, 4.235], [6.051, 4.441, 10.498], [10.185, 5.503, 5.785], [5.082, 1.537, 3.014], [6.536, 1.469, 0.437], [1.947, 3.926, 6.672]], "O": [[6.359, 2.346, 2.013], [8.925, 7.645, 8.857], [10.129, 2.115, 7.512], [4.032, 6.655, 2.945], [7.812, 0.368, 0.26], [4.894, 8.908, 0.29], [1.805, 9.294, 6.187], [3.365, 2.789, 11.032], [10.78, 10.771, 5.465], [1.632, 2.222, 7.104], [9.725, 3.118, 10.787], [5.474, 6.7, 5.12], [3.521, 3.268, 6.039], [5.905, 2.632, 10.309], [5.257, 10.871, 2.469], [0.578, 4.748, 6.195], [0.958, 4.587, 10.496], [7.428, 4.569, 8.815], [6.986, 6.33, 7.274], [4.819, 4.671, 9.339], [3.565, 0.161, 6.052], [7.923, 1.795, 6.026], [4.877, 0.644, 11.058], [5.55, 8.598, 6.975], [0.772, 0.0, 7.862], [5.485, 1.875, 4.714], [4.297, 6.389, 7.407], [0.73, 8.895, 2.451], [6.194, 0.122, 7.317], [8.017, 9.239, 7.061], [5.302, 4.936, 1.147], [2.304, 10.549, 3.901], [6.149, 4.039, 6.353], [6.559, 10.498, 4.744], [2.845, 4.453, 2.007], [3.522, 1.996, 2.503], [5.958, 8.422, 3.157], [7.534, 8.768, 0.393], [1.141, 2.566, 1.296], [10.181, 2.364, 4.841], [0.786, 1.907, 9.586], [7.842, 10.221, 2.551], [5.118, 4.29, 3.517], [2.544, 10.476, 1.323], [3.952, 1.685, 8.604], [9.838, 9.746, 0.995], [7.673, 5.358, 2.956], [6.416, 9.395, 9.243], [0.293, 0.414, 2.717], [9.826, 4.933, 1.597], [9.393, 6.916, 6.38], [2.412, 4.756, 8.195], [11.051, 7.635, 0.206], [10.605, 8.948, 7.42], [2.849, 6.457, 9.769], [0.338, 6.461, 8.745], [6.36, 6.88, 10.112], [9.502, 7.429, 2.366], [7.496, 4.227, 0.499], [9.082, 5.781, 10.332], [10.04, 5.53, 4.11], [8.827, 4.217, 6.482], [3.889, 8.737, 4.731]], "Si": [[8.278, 10.083, 0.987], [6.218, 8.473, 10.567], [7.332, 4.649, 7.182], [6.555, 9.686, 7.664], [0.446, 10.023, 6.682], [0.47, 1.558, 8.098], [9.108, 4.461, 0.25], [9.298, 2.542, 6.187], [3.772, 5.635, 8.714], [9.216, 8.189, 7.306], [6.443, 9.956, 3.276], [9.227, 5.859, 2.806], [1.46, 10.364, 2.516], [4.802, 7.649, 3.975], [1.479, 5.592, 9.417], [5.58, 7.038, 6.689], [2.673, 2.897, 1.465], [4.376, 1.948, 10.106], [10.56, 8.373, 1.541], [2.947, 9.964, 5.249], [4.222, 5.156, 2.376]]}}, "run_times": ["melt and quench on the learned potential PET-MAD-S 1.6 (with VASP's single points, to correct its pressure), 6 runs (98 atoms): 2,719 to 3,607 s each on 4 vCPUs (Intel Xeon).", "r²SCAN+rVV10 relaxation in VASP, 6 runs (98 atoms): 172 to 397 s each on 16 vCPUs (AMD EPYC, Intel Xeon).", "r²SCAN response to a field in VASP, 4 runs (98 atoms): 1,221 to 1,732 s each on 16 vCPUs (AMD EPYC).", "r²SCAN+rVV10 force constants in VASP, 4 runs (98 atoms): 395 to 569 s each on 16 vCPUs (AMD EPYC, Intel Xeon).", "r²SCAN+rVV10 elastic constants in VASP, 6 runs (98 atoms): 584 to 1,011 s each on 16 vCPUs (AMD EPYC, Intel Xeon).", "HSE06 levels in VASP, 4 runs (98 atoms): 61 to 290 s each on 16 vCPUs (AMD EPYC, Intel Xeon).", "r²SCAN optical spectrum in VASP, 4 runs (98 atoms): 350 to 1,149 s each on 16 vCPUs (AMD EPYC, Intel Xeon).", "r²SCAN response to a field in VASP (again, by damped steps, as the Born charges had missed their sum rule) (98 atoms): 1,344 s on 16 vCPUs (AMD EPYC)."]}